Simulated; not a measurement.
{"formula": "Sr2Rh4InSb3", "space_group": "P-4m2", "property": "plasma frequency and Fermi velocity", "method": {"name": "r²SCAN", "program": "The DFT code and BoltzTraP2 26.3.1", "known_error": "In our tests on 28 metals, its plasma frequencies missed the measured ones by 13% in the median and were mostly too high, most of all in the magnets Fe and FeSn, at 1.7 and 2.6 times the measured."}, "notes": ["BoltzTraP2 interpolated the bands from 594 irreducible k-points. The sums over the Fermi surface are at 300 K, without spin–orbit coupling. The plasma frequency is Drude's, unscreened. All electrons are taken to have one mean free path λ, which isn't calculated. Correlations that make electrons heavier are left out.", "These are the figures of the magnetic order that is given, and can change much with that order."], "caution": "The crystal's structure or ground state is in some doubt; see the notes after the results.", "values": {"plasma_frequency_eV": 3.76, "rms_fermi_velocity_1e5_m_per_s": 4.47, "resistivity_times_mean_free_path_1e-16_ohm_m2": 16.4, "lowest_plasma_frequency_eV": 3.26, "highest_plasma_frequency_eV": 3.99, "resistivity_times_mean_free_path_along_best_axis_1e-16_ohm_m2": 14.1, "resistivity_times_mean_free_path_along_worst_axis_1e-16_ohm_m2": 24.4, "spin_polarisation_of_current_percent": 11}, "structure": {"cell": {"a": 4.533, "c": 10.712}, "sites": [["Sr", "2g", 0, 0.5, 0.2472], ["Rh", "1a", 0, 0, 0], ["Rh", "1b", 0.5, 0.5, 0], ["Rh", "2g", 0, 0.5, 0.6308], ["In", "1c", 0.5, 0.5, 0.5], ["Sb", "1d", 0, 0, 0.5], ["Sb", "2g", 0, 0.5, 0.8724]], "relaxed_in": "r²SCAN", "starting_structure": "a calculated one from the Alexandria database"}, "ground_state": {"method": "r²SCAN", "program": "dft", "energy_above_hull_meV_per_atom": 0, "magnetic_order": "ferromagnetic", "kind_of_order_is_decided_in_this_method": false}, "notes_on_the_results": {"notes": ["The plasma frequency is 3.99 eV in the ab plane and 3.26 along c, with a root mean square of 3.76.", "The resistivity times λ is 14.1 × 10⁻¹⁶ Ω m² in the ab plane and 24.4 along c, with a harmonic mean of 16.4.", "The mean plasma frequency is 2.81 eV for the majority spin and 2.51 eV for the minority spin, which add in squares. In these sums the two spins have 0.33 and 0.27 states per eV and atom, with root-mean-square velocities of 4.47 and 4.46 × 10⁵ m/s. With one relaxation time, the current's spin polarisation is 11%, in favour of the majority spin.", "The remaining notes are on the crystal's structure and ground state.", "The magnetic order is undecided, since the lowest states are too close to rank with confidence. DFT often gives a metal weak moments that the real one lacks, so this one's may not be real."]}, "run_times": {"this_property": ["r²SCAN single point with band energies, 7 runs (10 atoms, 512 k-points, spin-polarised): from 28 s (bands at 42 k-points) to 1.8 min (bands at 320 k-points) on 16 vCPUs (AMD EPYC), summing to 7.8 min.", "BoltzTraP2, band interpolation and Boltzmann transport, 4 runs (10 atoms, 17 bands): from 5 s (42 irreducible k-points) to 9 s (594 irreducible k-points) on 4 vCPUs (Intel Xeon), summing to 28 s.", "Together these used 2.1 vCPU-hours."]}}